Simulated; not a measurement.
{"film": "amorphous Ga–Zn oxide (Ga:Zn = 5:1)", "defect": "one added H", "method": "Plane-wave PAW DFT in VASP 6.6.1, with the potentials In_d, Ga_d_GW, Zn, O and H, at 450 eV, in a periodic amorphous cell of about 72 metal atoms, made self-consistent at the one k-point (¼, ¼, ¼). Each run begins with a rough one in PBEsol, which in a charged cell gives a BRMIX warning, as it starts from neutral atoms. Every run is a single point at a structure that r²SCAN relaxed in our DFT code, in a cell that a learned potential had quenched. A defect's structure is a minimum from a search about one site. It needn't be the lowest there, nor its charge the stable one. The cell has one defect for about 100 O, and a uniform background cancels any charge. Its O are matched to the perfect film's by the least movement, which also names any vacant site, and a distance from the defect is from the nearest of that site and its H. r²SCAN and LAK are meta-GGAs, and HSE06 is a screened hybrid. A quadrupole coupling, as NMR sees it, is C_Q = eQV_zz/h, where V_zz is the largest principal value in size of the electric field gradient at the nucleus, with the atoms at rest and no spin. η is that tensor's asymmetry, from 0 to 1, and near 1 the sign of C_Q means little. Q is 2.85783 for ²H, −25.58 for ¹⁷O, 772 for ¹¹⁵In, 107 for ⁷¹Ga and 122 for ⁶⁷Zn, in mb (Pyykkö, Mol. Phys. 116, 1328, 2018), the last good to 8%. The cores are frozen, so their polarisation is left out. The atoms described are any H, any hydroxyl's O, the nearest metal to any H on metal and, where electrons are trapped, the nearby metal or pair of metals whose spheres gain most s electrons in r²SCAN. Beside an H, those must also match the metals that hold the electrons in our DFT code. If that leaves no O or no metal, the most changed one is added, which is that within 4 Å whose 1s level the defect moves most, up or down. In, Ga and Zn count as bonded to O within 2.65, 2.35 and 2.5 Å, and to H within 2.45, 2.2 and 2.25, and H to O within 1.3.", "film's_making": "The film is modelled by 8 cubic, periodic and stoichiometric cells of 174 atoms, with no surface and no hydrogen of their own. A learned potential cooled each from a melt, at 10 K/ps from 1,900 to 700 K, at no pressure. r²SCAN relaxed the cells to zero pressure, though a cube keeps a shear stress of about 1 GPa, and aged them: it put a vacancy (neutral, and +2) or a proton at each O, or a hydride beside each metal atom, relaxed, undid that and relaxed again, and kept any form that was over 0.04 eV lower with no O–O or metal–metal bond. A wider search can still find lower ones. A sputtered or ALD film isn't made so, and its structure may differ.", "known_errors": "Against PySCF's r²SCAN with all electrons in 11 small molecules, the gradients at In, Ga and Zn were on average 10 to 12% too small with the usual potentials, and 2 to 4% with semicore ones, which free the next s and p shells. With either they were about 4% too small at O, and 3% too large at H. In four cells of amorphous InGaZnO₄, semicore potentials raised In's by 10%, Ga's by 9% and Zn's by 4%. No value here is corrected for that. In five defects' cells with the usual potentials, a cutoff of 600 eV or four k-points moved an element's in r²SCAN by under 1% on average. No larger cell was tried, and no second code has repeated a film.", "lab_check": "Against seven measured couplings of Zn, Ga and O in crystalline oxides and hydroxides, r²SCAN's median miss was 20%, which misses our bar of 15%, LAK's 20% and HSE06's 18%. r²SCAN's were 20 to 26% too small at three Ga, 43% at the one Zn, and up to 17% too large at three O. With semicore potentials, which we tried afterwards, its median miss was 18%. We found none at In or H, or in a film.", "series": "Quadrupole couplings: added H atoms in amorphous Ga–Zn oxide (Ga:Zn = 5:1)", "cell": {"name": "cell 1, site 122", "atoms_with_no_defect": "Ga60 Zn12 O102", "side_Å": 12.77, "film's_density_g/cm³": 5.2}, "charge": "−1", "hydrogen_is": "H on metal", "atoms_within_4_Å_of_the_defect_or_described_below,_by_their_numbers_in_this_cell,_xyz_in_Å": "H 174: 0.00 0.00 0.00; Ga 0: -0.09 0.60 1.43; O 161: 0.26 -2.35 0.07; Ga 22: 1.03 -1.61 -1.51; O 122: -0.87 2.27 0.38; O 97: 1.44 0.10 -2.22; O 116: 0.50 -1.00 2.42; Ga 58: 1.72 -1.91 1.37; O 159: 2.50 1.45 0.84; Ga 26: -2.16 1.92 -0.90; O 162: 2.65 -1.49 -0.38; O 111: -1.76 0.91 2.35; Zn 61: 0.48 1.73 -2.58; Ga 38: -1.27 -2.79 0.98; O 91: -0.51 -1.79 -2.68; O 142: -1.56 1.30 -2.57; O 139: 0.73 1.49 2.96; O 99: -2.63 -1.61 1.46; O 144: -3.37 0.59 -0.33; Ga 39: -3.15 0.17 1.47; Ga 12: 3.57 -0.01 0.41; Ga 6: -1.95 -0.54 -3.22; O 135: 1.34 3.21 -1.56; Zn 64: 0.31 3.91 0.22; O 160: 3.29 -0.99 2.04", "about_this_form": ["This form came from a search for H on metal, which usually isn't the lowest at this charge: in r²SCAN a hydroxyl beside a metal–metal bond is often lower."], "nuclei": [{"nucleus": "²H of atom 174", "is": "an H on metal", "neighbours_(and_how_many_O_each_metal_has)": "Ga at 1.55 Å (4 O); nearest O at 2.36 and 2.46 Å", "C_Q_MHz": {"r²SCAN": 0.08, "LAK": 0.083, "HSE06": 0.081}, "η": {"r²SCAN": 0.11, "LAK": 0.12, "HSE06": 0.11}}, {"nucleus": "¹⁷O of atom 159", "is": "the most changed O within 4 Å", "neighbours_(and_how_many_O_each_metal_has)": "Ga at 1.86 Å (5 O), Ga at 1.89 Å (5 O), Zn at 1.98 Å (5 O)", "from_the_defect_Å": 3.01, "in_the_perfect_film": "Ga at 1.95 Å (5 O), Ga at 1.97 Å (5 O), Ga at 2.09 Å (5 O), Zn at 2.21 Å (5 O)", "moved_from_there_Å": 0.35, "in_the_perfect_film_in_r²SCAN": {"C_Q_MHz": 3.26, "η": 0.47}, "C_Q_MHz": {"r²SCAN": -2.9, "LAK": -2.7, "HSE06": -3.07}, "η": {"r²SCAN": 0.69, "LAK": 0.62, "HSE06": 0.7}}, {"nucleus": "⁷¹Ga of atom 0", "is": "the nearest metal to an H on metal", "neighbours": "O at 1.94, 1.94, 1.97 and 2.11 Å; H at 1.55 Å; nearest metal Ga at 2.88 Å", "from_the_defect_Å": 1.55, "in_the_perfect_film": "O at 1.87, 1.89, 1.96, 1.98 and 2.09 Å; nearest metal Ga at 2.88 Å", "moved_from_there_Å": 0.39, "in_the_perfect_film_in_r²SCAN": {"C_Q_MHz": -24.3, "η": 0.56}, "C_Q_MHz": {"r²SCAN": -35.5, "LAK": -35.7, "HSE06": -36.5}, "η": {"r²SCAN": 0.76, "LAK": 0.75, "HSE06": 0.74}}], "other_atoms_within_4_Å": {"columns": "the atom (and its neighbours), its distance from the defect in Å, C_Q in MHz in the perfect film in r²SCAN, the same here in r²SCAN, LAK and HSE06, and η here in r²SCAN", "rows": ["O 161 (Ga3) 2.36 -5.33 5.99 5.69 6.13 0.91", "Ga 22 (5 O) 2.44 10.9 18.2 18.3 18.6 0.29", "O 122 (Ga3Zn, was Ga2Zn2) 2.46 -4.60 -4.18 -4.04 -4.27 0.51", "O 97 (Ga2Zn) 2.64 5.25 5.25 4.94 5.40 0.18", "O 116 (Ga3) 2.67 5.41 3.93 3.72 4.04 0.68", "Ga 58 (5 O) 2.91 -11.9 11.1 11.0 11.3 0.94", "Ga 26 (4 O) 3.03 -11.0 17.1 17.0 17.6 0.29", "O 162 (Ga3) 3.06 3.20 2.96 2.84 3.07 0.26", "O 111 (Ga3) 3.08 4.85 3.50 3.24 3.62 0.29", "Zn 61 (4 O, was 5 O) 3.15 16.9 17.9 18.3 18.1 0.56", "Ga 38 (4 O) 3.22 -12.8 15.4 15.6 16.1 0.95", "O 91 (Ga3Zn) 3.26 1.62 -1.24 -1.14 1.30 0.92", "O 142 (Ga3Zn) 3.27 1.82 1.49 1.46 1.56 0.86", "O 139 (Ga3, was Ga4) 3.39 -2.69 3.40 3.27 3.50 0.67", "O 99 (Ga3) 3.41 6.11 6.38 6.01 6.57 0.85", "O 144 (Ga3) 3.43 5.62 5.73 5.36 5.94 0.36", "Ga 39 (4 O) 3.48 7.5 14.5 14.5 14.8 0.25", "Ga 12 (5 O) 3.60 15.5 13.3 13.2 13.8 0.76", "Ga 6 (5 O) 3.81 24.6 25.7 25.8 26.6 0.37", "O 135 (GaZn3) 3.81 2.82 2.90 2.79 2.96 0.61", "Zn 64 (5 O) 3.93 21.2 9.4 9.6 9.5 0.87", "O 160 (Ga3) 4.00 5.14 -4.92 -4.67 -5.07 0.95"]}, "run_times": ["r²SCAN ground state, with core levels and field gradients, in VASP, 2 runs (174 to 175 atoms): 505 to 551 s each on 16 vCPUs (Intel Xeon).", "LAK ground state, with core levels and field gradients, in VASP (175 atoms): 889 s on 16 vCPUs (AMD EPYC).", "HSE06 ground state, with core levels and field gradients, in VASP (175 atoms): 4,365 s on 16 vCPUs (AMD EPYC)."]}